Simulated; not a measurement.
{"material": "amorphous Al₄₀Hf₃₈La₂₂ oxide", "nominal_atomic_percent": {"Al": 14.87, "Hf": 14.13, "La": 8.18, "O": 62.83}, "how_its_cells_were_made": "The learned potential PET-MAD-S 1.6 cooled 6 melts of about 100 atoms (starting temperature 3800 to 4400 K) at 84 to 97 K/ps, with its pressure corrected to DFT's, to 45% of their starting temperature, and then to 300 K in a few ps. VASP, in r²SCAN+rVV10 without spin, then relaxed each glass's atoms and volume at 0 K. Springs kept the hot anions from pairing. So fast a quench leaves more disorder than a real glass has, and the composition may really crystallise or unmix.", "cell": "Number 3 of 6. One cell's values scatter about the glass's.", "atoms_in_the_cell": {"Al": 14, "Hf": 14, "La": 8, "O": 61}, "structure": {"method": "A learned potential's quench, last relaxed in r²SCAN+rVV10 by our DFT code.", "cubic_cell_side_angstrom": 10.83, "positions_angstrom": {"Al": [[3.55, 1.28, 9.11], [3.47, 9.93, 7.3], [0.46, 6.88, 0.83], [7.63, 10.02, 1.29], [2.06, 7.59, 9.1], [1.09, 3.8, 10.53], [7.42, 0.71, 7.71], [9.3, 5.01, 0.88], [3.59, 2.8, 0.84], [2.8, 10.63, 4.39], [6.1, 2.13, 5.49], [6.51, 3.48, 8.25], [4.65, 10.58, 2.13], [1.47, 2.54, 2.95]], "Hf": [[7.44, 10.64, 4.43], [7.37, 4.99, 5.21], [9.15, 8.93, 9.18], [9.67, 2.09, 5.23], [7.01, 6.03, 9.47], [5.9, 7.71, 6.47], [3.87, 6.02, 0.6], [2.66, 8.15, 2.71], [10.44, 9.61, 3.21], [3.15, 4.28, 8.36], [2.69, 2.48, 5.68], [9.0, 7.69, 5.82], [1.23, 9.98, 0.21], [9.82, 1.82, 1.3]], "La": [[5.29, 9.02, 9.99], [0.32, 1.32, 8.36], [3.98, 5.09, 4.04], [1.44, 7.86, 6.13], [7.0, 6.99, 2.2], [10.12, 5.16, 8.11], [6.48, 2.66, 2.22], [10.77, 5.44, 3.97]], "O": [[6.08, 7.54, 8.42], [0.22, 0.17, 1.67], [10.35, 8.04, 4.38], [5.91, 9.61, 1.29], [5.54, 6.14, 5.41], [6.54, 1.83, 8.69], [8.86, 6.9, 9.16], [4.58, 2.56, 4.77], [8.36, 6.41, 4.17], [6.47, 0.53, 6.17], [10.78, 5.19, 10.71], [5.71, 6.76, 0.12], [6.07, 0.38, 3.19], [8.99, 1.4, 7.07], [9.23, 4.05, 5.36], [2.13, 9.08, 8.11], [3.11, 4.37, 6.34], [4.15, 8.59, 6.42], [8.32, 9.38, 2.81], [1.13, 3.62, 8.71], [1.89, 3.86, 4.03], [0.65, 2.15, 6.06], [4.4, 10.69, 8.55], [9.96, 6.3, 1.9], [8.09, 0.88, 1.19], [2.06, 6.48, 1.51], [7.64, 9.98, 8.46], [9.5, 0.11, 4.5], [3.08, 2.22, 7.68], [3.89, 2.72, 9.96], [5.28, 4.71, 8.73], [0.67, 8.5, 1.8], [10.58, 2.5, 10.47], [7.75, 6.38, 6.73], [6.45, 4.65, 3.44], [2.9, 0.21, 6.07], [8.84, 3.53, 1.67], [9.97, 8.71, 7.25], [2.38, 1.34, 3.77], [7.59, 2.01, 4.41], [10.57, 2.38, 3.21], [6.54, 3.51, 6.47], [0.69, 7.95, 10.19], [4.43, 1.4, 1.47], [1.9, 6.24, 8.03], [7.95, 4.35, 8.79], [7.27, 8.83, 5.43], [2.61, 4.84, 10.34], [10.55, 6.26, 6.15], [3.08, 9.67, 1.16], [7.73, 5.57, 0.5], [1.5, 9.52, 4.09], [4.39, 7.0, 2.42], [4.41, 4.19, 1.57], [1.82, 2.94, 1.25], [10.41, 10.38, 9.81], [2.21, 6.82, 4.21], [2.1, 0.59, 9.88], [3.98, 9.68, 3.53], [3.46, 7.54, 10.09], [8.1, 8.81, 0.12]]}}, "density": {"method": "The volume that VASP's r²SCAN+rVV10 gave after the learned potential's quench.", "known_error": "It was 4% from the measured density (root mean square) in 45 oxide glasses and dense films.", "g_per_cm3": 6.49}, "thermal_conductivity": {"method": "Calculated by the harmonic theory of Allen and Feldman, in r²SCAN+rVV10 without spin, by our plane-wave PAW DFT code. That relaxed the cell's atoms again at its volume, to 0.003 eV/Å, and found its force constants by perturbation theory, at 500 eV and Γ. They were interpolated to 4×4×4 wavevectors, with the long-ranged forces of the Born charges. A mode's diffusivity sums its couplings to the others by the heat flux, and we gave that sum's delta function a Gaussian's standard deviation of 1.2 meV, which is four spacings of the lower half of the modes. The modes have Bose–Einstein statistics, and the structure is frozen at every temperature. Anharmonicity, the long free paths of sound waves, any electrons' heat and a film's interfaces are left out.", "known_error": "It usually reads low, and it failed its check on films. For about 55 bulk oxide glasses at room temperature, it gave a median 0.8 of the measured value, and 0.65 to 1.1 for eight in ten. About a quarter of those were measured as diffusivities, which we multiplied by our own heat capacities. For 19 oxide and nitride films the median was 0.8 too, but that range was 0.5 to 1.6, and it predicted the changes between one laboratory's films no better than assuming none. In–Zn and In–Ga–Zn oxides read 0.45 to 0.75, and no oxide of Hf or Zr could be checked. Other temperatures are nearly unchecked, and the cold values can be much lower still, as Si₃N₄'s was at 100 K.", "at_300_k_w_per_m_k": 0.787, "along_x_y_and_z_at_300_k_w_per_m_k": [0.738, 0.837, 0.786], "by_temperature_w_per_m_k": {"100 K": 0.367, "150 K": 0.522, "200 K": 0.639, "250 K": 0.725, "300 K": 0.787, "400 K": 0.865, "500 K": 0.91, "600 K": 0.936}}, "dielectric_response": {"method": "Perturbation theory in r²SCAN+rVV10 by our DFT code, on a shifted 2×2×2 mesh, with the ions' part from the harmonic modes at Γ. One soft mode can dominate that part in a cell.", "known_error": "These weren't themselves checked against measurements. In 356 oxide cells both constants were a median 2% above those of a method in VASP, whose static constant erred by about 25% against measured oxides. That one was 1.6 to 1.8 times too high for five of nine films with much La or Zr, and only 0.4 to 0.6 of the four highest measured constants, those of Nb₂O₅, SrTa₂O₆, LaLuO₃ and a bismuth borate.", "electronic_dielectric_constant": 3.71, "static_dielectric_constant": 16.2, "mean_born_charges_e": {"Al": 2.79, "Hf": 4.72, "La": 4.13, "O": -2.27}}, "run_times": ["r²SCAN+rVV10 relaxation, perturbation theory with a field and Allen–Feldman sums in our DFT code (97 atoms): 529 s on 16 vCPUs (AMD EPYC)."]}